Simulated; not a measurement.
{"formula": "Ca2CuAu3Al4", "space_group": "P-4m2", "property": "optical response and colour of a metal", "method": {"name": "r²SCAN", "program": "dft", "known_error": "In our tests on 21 metals, its reflectance near 633 nm missed the measured one by 4 percentage points in the median, but by 19 to 28 in copper, TiN and AuAl₂, and in an earlier test by 38 in VN."}, "notes": ["The spectrum is that of independent particles, without local fields or spin–orbit coupling. The free electrons' damping isn't calculated, but taken as 0.1 eV. The transitions between bands are smeared by 0.1 eV, and their lifetimes, which would smooth peaks and dips, are left out.", "A reflectance is a flat surface's at normal incidence, and the colour is that of its mirror reflection in daylight. They and ε are means over polarisations. The film is free-standing and has that mean ε, and the sunlight is AM1.5G. The sphere is far smaller than the wavelength, and a value for a range is a mean over photon energy.", "r²SCAN puts the filled d bands of Au too high, so any transitions from them begin too low, in a true metal by some tenths of an eV.", "The lowest plasmon is taken as the first energy at which ε₁ rises through zero with an ε₂ under 2, or under 5 if that zero is sharp. The strongest peak of energy loss can lie far higher. Over 8 eV ε₁ often grazes zero, so the plasmon can be many eV wide, and another zero could have counted. Its energy hasn't been tested against measurement."], "structure": {"cell": {"a": 4.298, "c": 10.582}, "sites": [["Ca", "2g", 0, 0.5, 0.2454], ["Cu", "1a", 0, 0, 0], ["Au", "1b", 0.5, 0.5, 0], ["Au", "2g", 0, 0.5, 0.6375], ["Al", "1c", 0.5, 0.5, 0.5], ["Al", "1d", 0, 0, 0.5], ["Al", "2g", 0, 0.5, 0.8764]], "relaxed_in": "r²SCAN", "starting_structure": "a calculated one from the Alexandria database"}, "values": {"unscreened_plasma_energy_of_free_electrons_eV": 5.14, "least_unscreened_plasma_energy_over_polarisations_eV": 3.03, "polarisation_of_plasmon_and_onset": "across c", "lowest_plasmon_eV": 12.16, "interband_onset_eV": null, "reflectance_percent": {"450 nm": 64, "550 nm": 63, "633 nm": 70, "650 nm": 70}, "permittivity_at_633_nm": {"ε1": -13, "ε2": 13}, "interband_ε2": {"0.5 eV": 114, "0.75 eV": 70, "1 eV": 35, "1.25 eV": 22, "1.5 eV": 17, "2 eV": 12, "3 eV": 5.9, "5 eV": 6.0}, "plasmonic_quality_−ε1/ε2_at_633_nm": 1.0, "colour_CIELAB": {"L*": 84, "a*": 3, "b*": 1, "C*": 3}, "sunlight_absorbed_by_an_opaque_piece_percent": 28, "daylight_through_a_10_nm_film_percent": 34, "width_of_hyperbolic_range_eV": 0.0, "absorption_of_a_small_sphere_in_water_um2_per_um3": {"400 to 700 nm": 26, "700 to 1350 nm": 4.2}, "mean_interband_ε2_from_800_to_2500_nm": 47}, "ground_state": {"method": "r²SCAN", "program": "dft", "energy_above_hull_meV_per_atom": 33, "magnetic_order": "none"}, "notes_on_the_results": {"notes": ["The free electrons' plasma energy is 5.14 eV (5.9 across c and 3.0 along c). The plasmon is given for light polarised across c, where the crystal conducts best. With the transitions between bands, the lowest plasmon lies at 12.16 eV, where that polarisation's ε₁ rises through zero and ε₂, with the free electrons' part, is 1.2.", "For light polarised across c, the ε₂ of the transitions between bands is already over 1 at 0.3 eV, the lowest energy that is looked at, so no onset is given. A clear window, in which it stays under 1 just above the plasmon, is looked for only where the plasmon lies under 5 eV.", "At 633 nm, by axis, ε is −9.9 + 12i across c and −19 + 14i along c. Depending on the polarisation, it reflects 66% across c and 78% along c, a contrast of 12 points.", "The absorption of a small sphere of it in water has no strong, clear peak between 0.5 and 5 eV, but rises to 80 μm² per μm³ by 5 eV. The sphere's plasmon needs ε₁ near −3.5 and a small ε₂.", "From 3.99 eV to 4.34 eV, ε₁ is negative for one polarisation and positive for another, and that is the widest of several such stretches. But to count as hyperbolic it has to be larger in size than ε₂ in both, and no such range is 0.05 eV wide. Within that stretch it comes nearest at 4.16 eV, where ε is −1.6 + 5.6i across c and 0.81 + 7.0i along c."]}, "run_times": {"this_property": ["r²SCAN single point with independent-particle optics (10 atoms, 294 k-points, 147-point k-mesh for the optics, 125 bands, k·p interpolation between the k-points): 73 s on 4 vCPUs (AMD EPYC)."]}}